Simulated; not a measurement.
{"property": "capture of carriers at a defect's level", "host": "monoclinic HfO₂", "formula": "HfO2", "space_group": "P2_1/c", "defect": "S on a site of O", "symbol": "S_O", "level": "(+5/+4)", "lies_on": "site 2 of O's 2 kinds (3 Hf at a mean 2.08 Å in the crystal)", "series": ["Capture at the levels of S_O in monoclinic HfO₂", "Capture at the (+5/+4) level of S_O in monoclinic HfO₂, alone and with a neighbouring defect", "Capture at the (+5/+4) level of defects on a site of O in monoclinic HfO₂", "Capture at the (+5/+4) level of S on an anion's site, in several hosts"], "method": "Every value is calculated by DFT, and not measured, in our plane-wave PAW DFT code. Each is under its method's name: the screened hybrid HSE06; DD-r²SCAN, which is r²SCAN with a share of 1/ε∞ = 0.22 of unscreened exact exchange; the middle-range hybrid HISS; or plain r²SCAN, whose gap is too narrow. The cell has 144 sites, on r²SCAN's lattice, with one mean-value k-point and smooth cutoffs centred on 510 eV (HSE06 and HISS) and 540 eV (DD-r²SCAN and r²SCAN). Each charge's start came from a search of many sites, shapes and spins in r²SCAN and HSE06, on an earlier build. HSE06 relaxed those starts. To find two states that a downhill path joins, one charge's structure is then given the other charge and relaxed. Each method relaxed both states at those spins, and followed each along the line through the minima, with closed shells kept unpolarised. Lower electronic states were searched for at both minima's structures, and not at the other points. The points take a looser SCF tolerance than the default, which moved a test's energy by under 0.2 meV. Where the carrier leaves its orbital on the defect, the difference of the two curves is extended as a straight line. Levels have Kumagai and Oba's correction (Phys. Rev. B 89, 195205), and count from that method's own band edges. The ions beyond the cell are added, as a second vibration that a point charge displaces, to the relaxation energies, Huang–Rhys factors, light, barriers and cross-sections. Cross-sections follow Alkauskas, Yan and Van de Walle (Phys. Rev. B 90, 075202), on each method's anharmonic curves. All take HSE06's electron–phonon coupling with the bands within 26 meV of the edge, uncorrected for the cell's charge, and a point charge's Sommerfeld factor at HSE06's harmonic mean mass. That analysis is by our own code. There is no spin–orbit coupling, dispersion term, vibrational entropy or narrowing of the gap by vibrations.", "lab_check": {"result": "This kind missed most of the marks that were set before it was compared with measurements. Only its levels passed. The figures are HSE06's, mostly for Si, Ge and GaN, and no gate oxide or silicon nitride was checked.", "levels": "Passed in HSE06 and DD-r²SCAN, and missed in the other two. 55 of 57 were found, and missed by 0.13 eV on average (10% of the gap), and by up to 0.67. DD-r²SCAN's missed by 0.13, HISS's by 0.18 and r²SCAN's by 0.28. Differences within a host missed by 0.14 eV, which is 90% of their mean size, though those over 0.2 eV had the right sign in 93% of pairs. The only three in oxides (Ga₂O₃ and ZnO) were all about 0.4 eV too shallow (34 to 71% of their depth). HSE06's gaps of GaN and AlN are 8% too narrow, and the other hybrids' 5 to 16% too wide. Oxides' gaps may be further off.", "relaxation_energies": "Missed. 20 were too large by 0.17 eV on average (53% of the measured mean), as an offset and not a factor, and the other hybrids' were larger still. In GaN about 0.07 eV of that comes from how the measured ones are defined. Changes within a host were good to 28%, and those over 0.1 eV had the right sign in 96% of pairs. Ten phonon energies were 37% too low, largely as they leave out the ions beyond the cell.", "light": "Missed. All 16 energies were too low, by 0.45 eV on average (17%; DD-r²SCAN's missed by 12% and HISS's by 11%) and by up to 1.3 in ZnO, though changes over 0.2 eV within a host all had the right sign. Ten widths in GaN were within 11% on average, but their order was unreliable.", "cross_sections": "Missed badly. 30 of 44 got a value. The 16 that release under three times their relaxation energy were off by a median factor of 10, and by up to 10⁵. The other 14 were off by a median factor of about 6,000, and by up to 10¹⁰ or more, nearly all too low, as were all 7 at attractive centres.", "barriers": "Missed. The cross-sections' own had a value for only 11, which missed by 0.02 eV on average, or as much as their size. Of the 16 classical barriers on the curves, 8 were under 0.1 eV, and the rest were 0.12 to 2.3 eV. So a high barrier or a small cross-section here doesn't show that the real capture is slow."}, "known_error": "A random sample, of 69 levels of 25 defects, was repeated in HSE06 in a cell about twice as large, at one k-point. In gaps over 2 eV the levels moved by 0.3% of the gap on average, the relaxation energies by 1.5% of their mean and the barriers by 5% of theirs. In narrower gaps those were 1.3%, 7% and 27%, the last mostly in a few cases. Cross-sections typically moved under twofold, but at worst by over 10⁵ (in Ge). By the later, fuller set of those repeats, about one in nine distances between the minima, and one in seven Huang–Rhys factors, moved by 10% or more. Searching 26 crossings in all coordinates changed their barriers by about 20% of their mean, and lowered 5 by over 0.1 eV. In a small cell, VASP's HSE06 repeated 172 sums of the two relaxation energies to 0.3% of their mean in the wider gaps, and to 0.5% in the narrower. In one more it ended in another electronic state, and was 55% higher. A barrier that rests on an extended curve is rough. Searching 61 defects again, with three times the random moves, found a lower state at 7 of their 183 stable charges (4%).", "definitions": "Q is the mass-weighted distance along the straight line from the higher charge's minimum (x = 0) to the lower's (x = 1). A charge's relaxation energy is its energy at the other's structure above its own minimum. Its phonon energy is from the cell's curvature along Q about that minimum, and its Huang–Rhys factor counts the phonons in its relaxation. A barrier on the curves is the least classical energy at which the two states meet, with the carrier at its band's edge. Tunnelling or a crossing off the line can make a real activation energy far lower, and a repulsive centre's field adds to it. Marcus's is (released − λ)²/4λ, for the mean relaxation energy λ, where the two are within twofold. A capture is inverted if it releases more than the final charge's relaxation energy. Light's energies are vertical ones, between the level and that band's edge. They're given where they lie in the gap and both charges keep the carrier on the defect, and don't show that it glows. A width is at half height, for a Gaussian. It takes one vibration along the line for all those in the cell, and so is narrower than they would give wherever soft and stiff ones both take part. A cross-section is for direct capture by many phonons alone, into one final structure, and is the coefficient over √(3kT/m), with the density-of-states mass. It leaves out capture through excited or hydrogen-like states, other vibrations, Auger capture and light, so a real one can be far larger. The carrier is taken to be in its band, though many oxides trap holes by themselves. A host's atom between the sites, with an empty site beside it, has sometimes just swung aside by about 1 Å, with its bonds whole. A small v is a vacancy.", "notes_with_values_in_HSE06_unless_they_name_another_method": ["In this host HSE06 traps a hole with no defect, about 0.11 eV from its band's edge. So a defect binds one only by as much as its level is deeper than that.", "Some of these results are doubtful; see the notes after them."], "band_gap_eV": {"HSE06": 5.72, "DD-r²SCAN": 6.58, "HISS": 6.58, "r²SCAN": 4.59}, "level_above_valence_band_eV": {"HSE06": 0.32, "DD-r²SCAN": 0.72, "HISS": 0.71, "r²SCAN": -0.31}, "distance_between_the_minima_u½Å": {"HSE06": 4.3, "DD-r²SCAN": 4.54, "HISS": 4.59, "r²SCAN": 4.16}, "longest_move_of_an_atom_Å": {"HSE06": 0.33, "DD-r²SCAN": 0.36, "HISS": 0.39, "r²SCAN": 0.29}, "part_of_each_relaxation_energy_from_ions_beyond_the_cell_eV": 0.28, "states": [{"charge": 5, "net_spin_μB": 1, "structure_in_HSE06": "One S lies between the sites, with 3 O at 1.57 to 1.78 Å and 4 Hf at 2.52 to 3.14 Å. A 3-fold site of O is empty, 1.94 Å from the S.", "relaxation_is_a_rough_one_from_an_extended_curve_in": "r²SCAN", "relaxation_energy_eV": {"HSE06": 1.18, "DD-r²SCAN": 1.23, "HISS": 1.32, "r²SCAN": 1.08}, "phonon_energy_meV": {"HSE06": 34, "DD-r²SCAN": 35, "HISS": 38, "r²SCAN": 30}, "Huang_Rhys_factor": {"HSE06": 30.0, "DD-r²SCAN": 30.0, "HISS": 30.0, "r²SCAN": 30.0}}, {"charge": 4, "net_spin_μB": 0, "structure_in_HSE06": "One S lies between the sites, with 2 O at 1.60 to 1.65 Å and 3 Hf at 2.51 to 2.93 Å. A 3-fold site of O is empty, 1.97 Å from the S.", "relaxation_energy_eV": {"HSE06": 1.36, "DD-r²SCAN": 1.45, "HISS": 1.57, "r²SCAN": 1.19}, "phonon_energy_meV": {"HSE06": 24, "DD-r²SCAN": 24, "HISS": 25, "r²SCAN": 22}, "Huang_Rhys_factor": {"HSE06": 49.0, "DD-r²SCAN": 52.0, "HISS": 54.0, "r²SCAN": 44.0}}], "electron_capture": {"reaction": "S_O(+5) + e⁻ → S_O(+4)", "centre": "attractive", "energy_released_eV": {"HSE06": 5.4, "DD-r²SCAN": 5.86, "HISS": 5.87, "r²SCAN": 4.89}, "barrier_on_the_curves_eV": {"HSE06": "over 2.5", "DD-r²SCAN": "over 2.5", "HISS": "over 2.5", "r²SCAN": "over 2.5"}, "Marcus's_barrier_eV": {"HSE06": "over 2.5", "DD-r²SCAN": "over 2.5", "HISS": "over 2.5", "r²SCAN": "over 2.5"}, "emitted_light_eV": {"HSE06": 4.04, "DD-r²SCAN": 4.41, "HISS": 4.3, "r²SCAN": 3.7}, "its_width_at_0_K_eV": {"HSE06": 0.5, "DD-r²SCAN": 0.5, "HISS": 0.51, "r²SCAN": 0.48}, "doubts_on_the_cross_section": "In HSE06 the capture releases over three times its relaxation energy, where one vibration gives far too little, and other routes usually take over. An attractive centre often captures much faster through its hydrogen-like states.", "direct_multiphonon_cross_section_at_300_K_cm²": {"HSE06": "under 1e-24", "DD-r²SCAN": "under 1e-24", "HISS": "under 1e-24", "r²SCAN": "under 1e-24"}, "in_HSE06": {"coupling_eV_per_u½Å": 0.0017, "coupling_taken_at": "S_O(+4)", "Sommerfeld_factor_at_300_K": 52.0}}, "hole_capture": {"reaction": "S_O(+4) + h⁺ → S_O(+5)", "centre": "repulsive", "energy_released_eV": {"HSE06": 0.32, "DD-r²SCAN": 0.72, "HISS": 0.71, "r²SCAN": -0.31}, "barrier_on_the_curves_eV": {"DD-r²SCAN": 0.09}, "Marcus's_barrier_eV": {"HSE06": 0.18, "DD-r²SCAN": 0.07, "HISS": 0.09, "r²SCAN": 0.46}, "absorbed_light_that_frees_the_carrier_eV": {"HSE06": 1.68, "DD-r²SCAN": 2.17, "HISS": 2.27, "r²SCAN": 0.88}, "doubts_on_the_cross_section": "A point charge overstates the repulsion of so heavy or weakly screened a carrier.", "direct_multiphonon_cross_section_at_300_K_cm²": {"HSE06": "under 1e-24", "DD-r²SCAN": "under 1e-24", "HISS": "under 1e-24", "r²SCAN": "under 1e-24"}, "in_HSE06": {"coupling_eV_per_u½Å": 0.01, "coupling_taken_at": "S_O(+5)", "Sommerfeld_factor_at_300_K": 8.4e-10}}, "agreement_between_methods": {"the_level_lies": {"in the gap's lower half": "HSE06, DD-r²SCAN and HISS", "outside the gap": "r²SCAN"}, "the_lower_barrier_on_the_curves_is": {"the hole's": "HSE06, DD-r²SCAN, HISS and r²SCAN"}, "the_electron's_capture_is": {"inverted": "HSE06, DD-r²SCAN, HISS and r²SCAN"}, "the_hole's_capture_is": {"not inverted": "HSE06, DD-r²SCAN, HISS and r²SCAN"}, "range_of_λ_among_the_hybrids_as_percent_of_its_mean": 13}, "atoms_in_HSE06": {"orbital_that_takes_the_carrier": "By Löwdin's projections at x = 0.5 and one k-point, which can make like atoms differ, it has 44% on S1 (mostly p), 10% on O3 (mostly p), 9% on O1 (mostly p), 7% on O2 (mostly p) and 6% on O9 (mostly p), and 2% on the half of the atoms that is furthest from the defect.", "bonds_and_near_distances_that_change_most_Å_from_+5_to_+4": ["S1–O2 1.660 → 2.216", "Hf6–O2 2.512 → 2.228", "Hf4–O2 2.296 → 2.127", "Hf5–S1 3.080 → 2.926", "Hf2–O2 2.237 → 2.101", "O3–S1 1.783 → 1.649"], "columns": "atom | place at x = 0, in Å from the defect's middle | move to x = 1, in Å | moments at x = 0 and 1, in μB | Bader charges likewise", "nearest_atoms": ["S1 | 0.21 0.87 -0.38 | 0.14 0.07 0.22 | 0.44 0.00 | 1.61 1.12", "O1 | 0.58 2.23 -1.08 | -0.10 0.02 0.00 | 0.08 0.00 | -1.34 -1.33", "O2 | 0.19 0.10 -1.85 | 0.06 -0.14 -0.30 | 0.13 0.00 | -1.29 -1.31", "O3 | 0.35 1.71 1.19 | -0.08 0.07 0.07 | 0.11 0.00 | -1.25 -1.32", "Hf1 | 1.73 -2.04 0.69 | 0.02 -0.01 -0.02 | 0.01 0.00 | 2.73 2.73", "Hf2 | -1.07 -1.73 -1.59 | 0.05 0.10 -0.04 | 0.00 0.00 | 2.74 2.75", "O4 | -2.34 -0.47 -0.43 | -0.02 0.02 -0.03 | 0.01 0.00 | -1.41 -1.42", "Hf3 | -1.71 0.72 1.25 | -0.02 0.01 -0.04 | 0.03 0.00 | 2.68 2.66", "O5 | 0.73 -2.46 -1.12 | 0.01 -0.03 0.02 | 0.00 0.00 | -1.37 -1.37", "O6 | -0.58 -0.16 2.69 | 0.00 0.01 -0.03 | 0.00 0.00 | -1.36 -1.37", "O7 | -2.10 2.14 -0.29 | -0.04 0.02 0.01 | 0.03 0.00 | -1.38 -1.39", "O8 | 0.31 -3.30 1.39 | 0.01 0.00 0.01 | 0.00 0.00 | -1.36 -1.36", "Hf4 | 2.27 1.05 -2.10 | -0.14 -0.09 0.05 | 0.02 0.00 | 2.73 2.75", "O9 | 2.65 -0.41 -0.58 | 0.08 -0.08 -0.02 | 0.06 0.00 | -1.38 -1.40", "Hf5 | 1.61 3.39 0.70 | 0.02 0.04 -0.01 | 0.00 0.00 | 2.78 2.77", "Hf6 | -0.54 0.71 -4.17 | 0.03 -0.04 0.05 | 0.00 0.00 | 2.79 2.79"]}, "curves_in_HSE06": {"columns": "x | Q in u½Å | the cell's energy in eV above its own minimum, of S_O(+5) | of S_O(+4). Brackets mark a point that the curve leaves out, as one charge's electrons are changing their state there or before it, and a dash one that wasn't obtained.", "points": ["-0.66 | -2.84 | 2.682 | 5.545", "-0.54 | -2.31 | 1.462 | 3.985", "-0.39 | -1.68 | 0.624 | 2.741", "-0.31 | -1.33 | 0.346 | 2.236", "0.00 | 0.00 | 0.000 | 1.076", "0.25 | 1.08 | 0.107 | 0.586", "0.50 | 2.15 | 0.328 | 0.271", "0.75 | 3.23 | 0.594 | 0.072", "1.00 | 4.30 | 0.894 | 0.000", "1.35 | 5.83 | (1.208) | 0.174", "1.65 | 7.09 | – | 0.622", "1.95 | 8.38 | – | 1.414", "2.26 | 9.72 | – | 2.609"]}, "host_crystal": {"primitive_cell_Å": ["5.1136 0.0000 -0.0068", "0.0000 5.1816 0.0000", "-0.8647 0.0000 5.2237"], "supercell_matrix": [[-1, 2, -1], [1, 2, 1], [2, -1, -1]], "nearest_image_Å": 12.4, "means_over_directions_in_r²SCAN": {"optical_permittivity": 4.55, "static_permittivity": 17.6, "mean_longitudinal_optical_phonon_meV": 83}, "masses_of_one_band_and_valley_in_HSE06": {"electron": {"density_of_states": 1.6, "harmonic_mean": 1.3}, "hole": {"density_of_states": 3.1, "harmonic_mean": 2.7}}}, "notes_on_the_results": {"notes_with_values_in_HSE06_unless_they_name_another_method": ["In S_O(+5), S has left its site.", "S_O(+5) is never the lowest charge (a negative U), by at least 0.71 eV: +6 and +4 are equal at 1.03 eV from the valence band's edge.", "In S_O(+4), S has left its site.", "The search for starts, in HSE06 or r²SCAN, met a state well under its own lowest S_O(+4), at this charge or another, in which the host had rearranged further or another defect had formed. That state wasn't taken as a start.", "In HSE06, DD-r²SCAN, HISS and r²SCAN the charge correction of S_O(+5) is large or fits poorly, so the level is less sure.", "In r²SCAN the level lies outside the gap, so one of the two charges would give up its carrier to a band.", "With no defect, this host traps two holes in HSE06 as an O–O bond, and this level is little deeper than that, if at all. "]}, "run_times": ["HSE06 relaxation and search for lower electronic states in our DFT code, 3 runs (144 atoms): 32 to 35 s each on one H200.", "HSE06 in our DFT code: both charges' relaxations, the points of both curves, and the searches for lower electronic states (144 atoms): 199 s on one H200.", "HSE06 relaxation of the perfect supercell, and band edges in the primitive cell, in our DFT code (144 atoms): 19 s on one H200.", "HSE06 electron–phonon couplings with the band edges in our DFT code (144 atoms): 133 s on one H200.", "DD-r²SCAN in our DFT code: both charges' relaxations, the points of both curves, and the searches for lower electronic states (144 atoms): 280 s on one H200.", "DD-r²SCAN relaxation of the perfect supercell, and band edges in the primitive cell, in our DFT code (144 atoms): 17 s on one H200.", "HISS in our DFT code: both charges' relaxations, the points of both curves, and the searches for lower electronic states (144 atoms): 393 s on one H200.", "HISS relaxation of the perfect supercell, and band edges in the primitive cell, in our DFT code (144 atoms): 49 s on one H200.", "r²SCAN in our DFT code: both charges' relaxations, the points of both curves, and the searches for lower electronic states (144 atoms): 1,572 s on 32 vCPUs (AMD EPYC).", "r²SCAN relaxation of the perfect supercell, and band edges in the primitive cell, in our DFT code (144 atoms): 20 s on 32 vCPUs (AMD EPYC)."]}